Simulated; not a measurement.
{"formula": "Ni2FeAl", "space_group": "Fm-3m", "property": "magnetic ground state among collinear orders", "method": {"name": "r²SCAN", "program": "dft", "known_error": "On metals of V to Ni other than oxides and halides in our tests, it told rightly whether a magnet has a net moment or is an antiferromagnet in 82 of 96, made strong magnets' net moments 14% too large on average, and gave moments to 13 of 22 that have no magnetic order. Its competing phases and elements may have used any of our builds. Put on one zero, their energies agreed within 0.13 meV per atom in nine of ten, but about one magnetic run in fifty ended in another state."}, "notes": ["The moments are spins alone, and a site's is that within a sphere whose radius is about 0.4 of its atom's shortest bond.", "Moments that are too large can reverse the polarisation's sign, as they do in iron.", "r²SCAN puts the magnetic metals Cr, Fe and Co too low in energy beside many of their compounds, so one that has been made can seem unstable, most of all where that element is among its competing phases.", "In our tests r²SCAN made most magnetic metals' net moments too large, a few by over half. A weak moment can be several times too large, and even a large one may not be real."], "caution": "Some of these results are doubtful; see the notes after them.", "structure": {"cell": {"a": 5.704}, "sites": [["Ni", "8c", 0.25, 0.25, 0.25], ["Fe", "4a", 0, 0, 0], ["Al", "4b", 0.5, 0.5, 0.5]], "relaxed_in": "r²SCAN", "starting_structure": "a calculated one from the Open Quantum Materials Database"}, "values": {"magnetic_order": "ferromagnetic", "kind_of_order_is_decided_in_this_method": true, "net_moment_μB_per_formula_unit": 3.76, "magnetisation_T": 0.94, "site_moments_μB": {"Ni": 0.41, "Fe": 3.09, "Al": -0.03}, "spin_polarisation_at_fermi_level_percent": -63, "list_of_orders": [{"order": "parallel spins", "energy_meV_per_magnetic_atom": 0}, {"order": "spins opposed in 1/4 of the Fe–Fe pairs at 4.03 Å and half at 5.71 Å", "energy_meV_per_magnetic_atom": 29}, {"order": "spins opposed in half of the Fe–Fe pairs at 4.03 Å and all at 5.71 Å", "energy_meV_per_magnetic_atom": 66}, {"order": "spins opposed in 2/3 of the Fe–Fe pairs at 4.03 Å and none at 5.71 Å", "energy_meV_per_magnetic_atom": 112}]}, "ground_state": {"method": "r²SCAN", "program": "dft", "energy_above_hull_meV_per_atom": 48}, "notes_on_the_results": {"notes": ["By their coarse meshes of k-points, the list's energies can be several meV off.", "The polarisation is averaged over about 0.1 eV, and is negative since it favours the minority spin.", "This is the lowest state found from seven collinear starts. The list's distances and energies, per Fe, are from rougher runs with fewer k-points, on the structure relaxed from parallel spins. With the two compared states relaxed and with the full k-points, the best other state lies 15.6 meV per Fe higher. The best other state turns over less often than the simplest orders do, as with two layers up and two down, or unevenly, as with one spin in four. Against parallel spins, the lowest of the simplest lies at +45 meV per Fe with the full k-points. The list leaves out further states, from +112 up."]}}